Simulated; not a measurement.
{"formula": "CsNiI3", "space_group": "P6_3/mmc", "property": "effective masses", "method": {"name": "r²SCAN+U+rVV10 without spin–orbit coupling or phonons, as the bare bands' conductivity masses, averaged over each edge's carriers at 300 K", "program": "The DFT code and BoltzTraP2 26.3.1"}, "notes": ["A carrier's mass is the harmonic mean over directions.", "The distance to the next band is the least at one k-point, among the states within 0.1 eV of the edge.", "The masses are averaged over magnetic domains.", "Spin–orbit coupling on its heavy atoms can change the masses markedly.", "The moments are held in their order, which a real crystal may have lost at 300 K. Another order, even of nearly the same energy, can halve or double a heavy mass.", "These masses can depend strongly on the U, and with the same U two codes differed by a quarter in one of our tests. Real carriers in such a crystal may hop as small polarons, which are left out.", "The remaining notes are on the crystal's structure and ground state.", "In our tests on five chlorides and bromides, the gap in r²SCAN with a U was up to 1.5 eV too narrow.", "With spin–orbit coupling a gap in r²SCAN+U+rVV10 is usually too narrow, so it needn't be nearer the real one than the gap without.", "r²SCAN+U+rVV10 can choose the wrong magnetic order, or give one to a crystal that really has none."], "caution": "Some of these results are doubtful; see the notes after them.", "values": {"electron_mass_mₑ": 4.4, "electron_masses_by_direction_mₑ": {"in the ab plane": 3.4, "along c": 11}, "electron_density_of_states_mass_mₑ": 5.4, "effective_density_of_conduction_states_at_300_K_per_cm3": 3.2e+20, "distance_to_the_next_conduction_band_of_its_spin_eV": 0.0, "hole_mass_mₑ": 1.1, "hole_masses_by_direction_mₑ": {"in the ab plane": 1.0, "along c": 1.5}, "hole_density_of_states_mass_mₑ": 1.0, "effective_density_of_valence_states_at_300_K_per_cm3": 2.6e+19, "distance_to_the_next_valence_band_of_its_spin_eV": 0.04}, "structure": {"cell": {"a": 7.987, "c": 6.699}, "sites": [["Cs", "2c", "1/3", "2/3", 0.25], ["Ni", "2a", 0, 0, 0], ["I", "6h", 0.84, 0.68, 0.25]], "relaxed_in": "r²SCAN+U+rVV10 (U = 2.4 eV on Ni)", "starting_structure": "a measured one from the Crystallography Open Database"}, "ground_state": {"method": "r²SCAN+U+rVV10", "program": "dft", "energy_above_hull_meV_per_atom": 0, "magnetic_order": "antiferromagnetic"}, "notes_on_the_results": {"notes": ["The magnetic cell is twice as large as the crystal's primitive cell. That folds the bands, so the next band can be the same one, brought from another wavevector.", "The remaining notes are on the crystal's structure and ground state.", "The ground state's band edges weren't searched for again with spin–orbit coupling, so its gap with that may be too wide."], "on_the_method": {"known_error": "We have no test on magnets or on bands as narrow as its electrons', whose masses depend strongly on the functional and the U, and whose real carriers often hop as small polarons."}}, "run_times": {"this_property": ["r²SCAN+U+rVV10 single point with band energies, 7 runs (20 atoms, 108 k-points, spin-polarised): from 37 s (bands at 1 k-point) to 3.7 min (bands at 320 k-points) on 16 vCPUs (AMD EPYC), summing to 14 min.", "BoltzTraP2, band interpolation and Boltzmann transport (20 atoms, 28 bands, 402 irreducible k-points): 16 s on 4 vCPUs (AMD EPYC).", "Together these used 3.9 vCPU-hours."]}}